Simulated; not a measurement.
{"formula": "NiRh4CuAl2", "space_group": "P4/mmm", "property": "orbital make-up of the electronic states", "method": {"name": "r²SCAN, with Löwdin's projections of the states", "program": "our DFT code", "known_error": "In our tests on 61 crystals, our DFT code and VASP agreed within 0.05 eV on a centre and 1 point on a share nine times in ten, but another choice of orbitals often changes a share by 10 to 60% of itself, and typically moves a centre by 0.1 eV, or by 0.3 for an early metal's d and 0.7 for a metal's p."}, "notes": ["Our DFT code projects the states on free atoms' orbitals, made orthogonal by Löwdin's method, and our own script averages over energy, so counts and shares are approximate.", "A shell's centre is the mean energy of the middle 80% of its filled states, over all its element's atoms, and its marks are the means around their 10% and 90% points. Its count includes its share of the bonds, so a formally empty shell has one too.", "Energies are from the Fermi level, and states are counted down to −12 eV, or −17 for Al 3p. A shell may have gaps between its marks, so its centre is a mean and needn't be a level. Weight in a distant band can pull a mark far out, and the centre too.", "Densities of states are of both spins, and are converged to about 5%, except beside narrow peaks and in dips. Those at the Fermi level are averaged over about 0.1 eV, so beside a steep edge they take in its tail.", "The rest of the states lies in shells that aren't named, such as most elements' outer s, or in no orbital, as between the atoms. Most metals' empty p shells aren't projected on, so their neighbours' counts and shares take in part of that weight.", "The remaining notes are on the crystal's structure and ground state.", "r²SCAN can give a metal moments that are too large, or that the real one lacks, and can choose the wrong order."], "structure": {"cell": {"a": 4.177, "c": 5.922}, "sites": [["Ni", "1a", 0, 0, 0], ["Rh", "4i", 0, 0.5, 0.2474], ["Cu", "1d", 0.5, 0.5, 0.5], ["Al", "1b", 0, 0, 0.5], ["Al", "1c", 0.5, 0.5, 0]], "relaxed_in": "r²SCAN", "starting_structure": "a calculated one from the Open Quantum Materials Database"}, "values": {"filled_shells": {"Ni 3d": {"electrons_per_atom": 8.6, "centre_eV": -2.47, "lower_mark_eV": -4.4, "upper_mark_eV": -0.8}, "Rh 4d": {"electrons_per_atom": 8.5, "centre_eV": -2.64, "lower_mark_eV": -4.9, "upper_mark_eV": -0.7}, "Cu 3d": {"electrons_per_atom": 9.7, "centre_eV": -2.38, "lower_mark_eV": -4.1, "upper_mark_eV": -0.8}, "Al 3p": {"electrons_per_atom": 2.1, "centre_eV": -3.8, "lower_mark_eV": -6.2, "upper_mark_eV": -1.1}}, "states_at_the_fermi_level_per_eV_per_atom": 0.46, "mean_states_per_eV_per_atom_in_ranges_from_the_fermi_level": {"−1.5 to 0 eV": 1.3, "−0.3 to 0 eV": 0.66, "0 to 0.3 eV": 0.51, "0 to 1.5 eV": 0.39}, "shares_at_the_fermi_level_percent": {"Rh 4d": 64, "Ni 3d": 11, "Cu 3d": 10, "Al 3p": 6, "the rest": 8}, "states_at_the_fermi_level_per_eV_per_atom_of_its_element": {"Ni 3d": 0.41, "Rh 4d": 0.59, "Cu 3d": 0.38, "Al 3p": 0.11}}, "ground_state": {"method": "r²SCAN", "program": "our DFT code", "energy_above_hull_meV_per_atom": 33, "magnetic_order": "ferromagnetic"}, "notes_on_the_results": {"notes": ["Within 1.5 eV of the Fermi level the density of states, per eV and atom and averaged over about 0.1 eV, is highest (2.40) at the lower end of that range. Within 1.5 eV of the Fermi level it is lowest (0.17) at +1.00 eV."]}, "run_times": {"this_property": ["Our DFT code, r²SCAN single point with density of states (8 atoms, 486 k-points, 2,816-point k-mesh for the density of states, spin-polarised): 28 s on 16 vCPUs (AMD EPYC)."]}}